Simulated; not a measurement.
{"formula": "Bi3In5S12", "space_group": "C2/m", "property": "point defect", "of": {"defect": "Mg on In's site", "site": ["In", "2c", 0, 0, 0.5]}, "method": {"name": "r²SCAN supercell at one k-point, searched from several starting structures in PBEsol, corrected for its size, and set against HSE06's band edges", "program": "VASP 6.6.1, with our DFT code for the band edges and the permittivity, and pydefect 0.10.1 for the correction", "known_error": "Twenty-four acceptors' levels were 0.26 eV from measured ones on average, and mostly too deep; formation energies were 0.5 eV off for Schottky and Frenkel pairs, nearly all in halides, and a like calculation of neutral oxygen vacancies was 0.8 eV off."}, "notes": ["The remaining notes are on the crystal's structure and ground state.", "With spin–orbit coupling a gap in r²SCAN is usually too narrow, so it needn't be nearer the real one than the gap without."], "caution": "Some of these results are doubtful; see the notes after them.", "values": {"host_band_gap_eV": 2.09, "stable_charges": [1, -1], "further_charges_may_be_stable": true, "transition_levels": [{"charges": "+1/-1", "above_valence_band_eV": 0.11, "below_conduction_band_eV": 1.98}], "formation_energy_with_fermi_level_at_valence_band_top_eV": {"+1": 0.96, "-1": 1.17}, "formation_energy_with_fermi_level_in_mid_gap_eV": 0.13, "growth_for_these_energies": {"favours_the_defect": "most", "chemical_potentials_from_elements_at_0_K_eV": {"Mg": -3.49, "In": -1.92}, "in_equilibrium_with": ["the phases into which the crystal would decompose, in its place", "elemental S", "solid In₂S₃ from the Materials Project", "solid MgIn₂S₄ from the Materials Project"]}}, "structure": {"cell": {"a": 33.423, "b": 3.892, "c": 14.464, "beta": 90.36}, "sites": [["Bi", "4i", 0.1344, 0, 0.4855], ["Bi", "4i", 0.3228, 0, 0.7699], ["Bi", "4i", 0.447, 0, 0.2902], ["In", "2a", 0, 0, 0], ["In", "2c", 0, 0, 0.5], ["In", "4i", 0.0698, 0, 0.22], ["In", "4i", 0.2179, 0, 0.9161], ["In", "4i", 0.3264, 0, 0.2799], ["In", "4i", 0.4022, 0, 0.0059], ["S", "4i", 0.0057, 0, 0.3187], ["S", "4i", 0.0621, 0, 0.9013], ["S", "4i", 0.1144, 0, 0.6816], ["S", "4i", 0.1251, 0, 0.1028], ["S", "4i", 0.193, 0, 0.3482], ["S", "4i", 0.2217, 0, 0.7372], ["S", "4i", 0.2277, 0, 0.0902], ["S", "4i", 0.3185, 0, 0.4591], ["S", "4i", 0.3376, 0, 0.1016], ["S", "4i", 0.397, 0, 0.6897], ["S", "4i", 0.4472, 0, 0.4729], ["S", "4i", 0.4661, 0, 0.8947]], "relaxed_in": "r²SCAN", "starting_structure": "a calculated one from the Materials Project"}, "ground_state": {"method": "r²SCAN", "program": "our DFT code", "energy_above_hull_meV_per_atom": 10, "magnetic_order": "none"}, "notes_on_the_results": {"notes": ["Charges from +1 to −1 were calculated, in a supercell of 120 atoms whose images lie 11.7 Å apart. There, at one mean-value k-point, away from Γ, VASP relaxed eleven defect structures with PBEsol, and then, with r²SCAN, the best at each charge that the defect held. A relaxation stops, often at its first step in the second functional, once it is predicted to gain under 4 meV more in the first or 8 meV in the second, and that gain is counted. One that runs out of steps may have up to 50 meV left. The size correction (after Kumagai and Oba) uses a static permittivity of 28 to 62 by axis. Of three sites it is on the one that is lowest at a charge of −1, by 0.12 and 0.22 eV in PBEsol. Its other charges were started only there, and on another site its levels may differ. Of the six sites that In has, only three were calculated.", "Aligned by the mean electrostatic potential, HSE06's valence-band top lies 0.33 eV below r²SCAN's, and its conduction-band bottom 0.12 eV above r²SCAN's, whose gap is 1.64 eV with the supercell's settings. These values leave out spin–orbit coupling, which narrows the ground state's gap by 0.12 eV. Unless it is said below, a deep level stays put while those edges move, so its depth changes by that edge's shift.", "The level (+1/−1) takes more than one electron at once, but there the charge 0 lies 0.10 eV higher by a hydrogen-like estimate, so near that a negative U isn't shown.", "At a charge of −1, it has 6 S at 2.57 to 2.65 Å, where In had 6 S at 2.65 Å. At a charge of +1, it has 6 S at 2.45 to 2.72 Å, where In had 6 S at 2.65 Å, and lies 0.4 Å off the site, and one S atom has moved 0.9 Å off its site, and two S have formed a bond of 2.12 Å.", "These energies put the crystal 10 meV per atom above its competing phases of other formulas, which is within the functional's error, so it is taken as level with them, which narrows the chemical potentials' range or fixes them.", "With the Fermi level less than 0.91 eV below the conduction-band bottom its energy is below zero, so it would form until it had pushed the Fermi level back.", "The level (+1/−1) lies inside r²SCAN's own valence band, and would leave the gap if it moved with that edge to HSE06's. The level (+1/−1) lies so near the valence-band top that the charge +1 may not be stable. This Mg has no valence electron left to give once the defect's charge is −1, so at +1 the further holes are on the host's atoms. Only the nearest neighbours are listed, so longer bonds may be left out.", "The remaining notes are on the crystal's structure and ground state.", "The ground state's band edges weren't searched for again with spin–orbit coupling, so its gap with that may be too wide.", "Spin–orbit coupling narrows the gap in r²SCAN little, if at all. In our tests on such compounds of Pb, Bi or Po, that gap was typically 20 to 30% narrower than HSE06's, which may itself be too wide."]}, "run_times": {"this_property": ["Our DFT code, r²SCAN single point (40 atoms, 20 k-points): 7 s on 16 vCPUs (AMD EPYC).", "Our DFT code, HSE06 single point with band energies (40 atoms, 10 k-points, bands at 4 k-points): 4.7 min on 32 vCPUs (AMD EPYC).", "Our DFT code, r²SCAN single point with band energies (40 atoms, 40 k-points, bands at 4 k-points): 12 s on 16 vCPUs (AMD EPYC).", "Our DFT code, r²SCAN DFPT Γ-point phonons, permittivity and Born charges with their ground state (40 atoms, 40 k-points, further k-points of its own for the field's response): 10 min on 16 vCPUs (AMD EPYC).", "Our DFT code, r²SCAN DFPT Γ-point phonons with their ground state (40 atoms, 96 k-points): 39 min on 16 vCPUs (AMD EPYC).", "pydefect, finite-size charge corrections, 13 runs: 2 to 6 s each on 4 vCPUs (AMD EPYC), summing to 38 s.", "Its runs, timed or not, include those on the perfect crystal, and any on an element, but not those behind its hull of competing phases."]}}